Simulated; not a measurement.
{"formula": "InBO3", "space_group": "R-3c", "property": "point defect", "of": {"defect": "interstitial O"}, "method": {"name": "DD-RSH-CAM supercell at one k-point, with the atoms held where r²SCAN left them after a search in PBEsol, and corrected for its size", "program": "VASP 6.6.1, with our DFT code for the band gap and the permittivities, and pydefect 0.10.1 for the correction", "known_error": "This sort of defect wasn't checked systematically, but donors' levels deeper than 0.1 eV were 0.4 eV from measured ones on average, and anion vacancies' 0.2 eV."}, "notes": ["Charges from +2 to −2 were calculated, in a supercell of 80 atoms whose images lie 9.7 Å apart. There, at one mean-value k-point, away from Γ, VASP relaxed 16 defect structures with PBEsol, and then, with r²SCAN, the best at each charge that the defect held. A relaxation stops, often at its first step in the second functional, once it is predicted to gain under 4 meV more in the first or 8 meV in the second, and that gain is counted. One that runs out of steps may have up to 50 meV left. The size correction (after Kumagai and Oba) uses a static permittivity of 9.3 to 9.5 by axis.", "Each charge's spin was chosen in PBEsol, at a k-point that splits degenerate levels, so a higher one may be the true one. Only its likeliest places were calculated, so a lower one may have been missed. Only the nearest neighbours are listed, so longer bonds may be left out.", "The remaining notes are on the crystal's structure and ground state.", "The gap in r²SCAN is typically 20 to 30% too narrow, by our tests."], "caution": "Some of these results are doubtful; see the notes after them.", "structure": {"cell": {"a": 4.841, "c": 15.511}, "sites": [["In", "6b", 0, 0, 0], ["B", "6a", 0, 0, 0.25], ["O", "18e", 0.2844, 0, 0.25]], "relaxed_in": "r²SCAN", "starting_structure": "a measured one from the Crystallography Open Database"}, "values": {"host_band_gap_eV": 6.4, "stable_charges": [1, 0, -1, -2], "transition_levels": [{"charges": "+1/0", "above_valence_band_eV": 1.95, "below_conduction_band_eV": 4.45}, {"charges": "0/-1", "above_valence_band_eV": 4.19, "below_conduction_band_eV": 2.2}, {"charges": "-1/-2", "above_valence_band_eV": 4.27, "below_conduction_band_eV": 2.12}]}, "ground_state": {"method": "r²SCAN", "program": "our DFT code", "energy_above_hull_meV_per_atom": 0, "magnetic_order": "none"}, "notes_on_the_results": {"notes": ["VASP then ran DD-RSH-CAM on five of the defect's structures and on the perfect cell, with the atoms held. Those are the states that were stable in r²SCAN or might become so, and the hybrid hasn't tested any other charge. The valence-band top is the perfect cell's highest level, moved by r²SCAN's step from its k-point to the true top, and the gap of 6.4 eV is DD-RSH-CAM's by our DFT code. DD-RSH-CAM's share of exact exchange falls from 100% at short range to 29% at long range, which is the inverse of the crystal's electronic permittivity, and is half way between at 0.3 Å.", "As the Fermi level rises through the gap, the defect's charge goes from +1 to 0, then −1, then −2. (+1/0) lies 1.95 eV above the valence-band top and 4.45 eV below the conduction-band bottom. (0/−1) lies 4.19 eV above the valence-band top and 2.20 eV below the conduction-band bottom. (−1/−2) lies 4.27 eV above the valence-band top and 2.12 eV below the conduction-band bottom.", "Counting from the valence-band top, the study from r²SCAN's energies, in HSE06's gap of 4.7 eV, has (+2/+1) at 0.04 eV; (+1/0) at 1.00 eV; (0/−1) at 2.53 eV; (−1/−2) at 2.90 eV. That puts (+2/+1) 4.66 eV, (+1/0) 3.70 eV, (0/−1) 2.17 eV and (−1/−2) 1.80 eV below HSE06's conduction-band bottom.", "At a charge of −2, it has 1 B at 1.43 Å and 2 In at 2.17 to 2.21 Å, and one O atom has moved 0.8 Å away from it. At a charge of −1, with one unpaired electron and 87% of the atoms' spin on two O, it has 1 B at 1.44 Å and 1 In at 2.12 Å, and one O atom has moved 0.8 Å away from it. At a charge of 0, it has 1 B at 1.37 Å and 1 O at 1.45 Å, and one O atom has moved 0.8 Å away from it. At a charge of +1, with one unpaired electron and 64% of the atoms' spin on one O, it has 1 O at 1.37 Å.", "At a charge of +1, DD-RSH-CAM leaves a force of 2.9 eV/Å, net of any in the perfect cell, on an atom, so that state might gain up to some tenths of an eV by relaxing.", "The charge −1 is stable by only 0.04 eV, which is within this method's error, so it may not be stable at all. In our tests on nine oxides of Zn, Cd or main-group metals, DD-RSH-CAM's gap was always wider than the measured one, by 0.7 eV on average. So this gap may be too wide, and levels may lie nearer one edge or both than is given."]}, "run_times": {"this_property": ["Our DFT code, r²SCAN DFPT permittivity and Born charges with their ground state (10 atoms, 108 k-points, further k-points of its own for the field's response): 11 s on 4 vCPUs (Intel Xeon 6975P-C).", "Our DFT code, RPA@r²SCAN dielectric matrix at one q-point with its ground state (10 atoms, 4 k-points, 942 empty bands, 150 eV screening cutoff): 4 s on 16 vCPUs (AMD EPYC).", "Our DFT code, DD-RSH-CAM single point (10 atoms, 4×4×4 k-mesh): 7 s on 16 vCPUs (AMD EPYC).", "Our DFT code, r²SCAN single point (10 atoms, 108 k-points): 4 s on 4 vCPUs (AMD EPYC 9R45).", "Our DFT code, HSE06 single point (10 atoms, 4×4×4 k-mesh): 5 s on 16 vCPUs (AMD EPYC).", "Our DFT code, r²SCAN single point with band energies (10 atoms, 196 k-points, bands at 4 k-points): 6 s on 4 vCPUs (Intel Xeon 6975P-C).", "Our DFT code, r²SCAN DFPT Γ-point phonons, permittivity and Born charges with their ground state (10 atoms, 108 k-points, further k-points of its own for the field's response): 21 s on 4 vCPUs (Intel Xeon 6975P-C).", "pydefect, finite-size charge corrections, 19 runs: 2 to 4 s each on 4 vCPUs, summing to 48 s.", "Its runs, timed or not, include those on the perfect crystal, and the semilocal search for the defect's structures."]}}